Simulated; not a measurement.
{"material": "amorphous SiO₂/largely crystalline HfO₂ with an oxide layer of U, at 10.9×10¹⁴ cations/cm²", "family": "thinner and thicker dipole layers between amorphous silica and largely crystalline hafnia", "design": {"dopant": "U", "codopant": null, "share": 50, "cations": 12}, "added_cations_1e14_per_cm2": {"U": 10.88}, "method": "Learned potentials made this structure. NEP89 quenched the two films, and PET-MAD relaxed them, and then, with every mass set to 25 u, melted the middle of the stack at 5000 K, held it at 3200 K for 4.5 ps, cooled it to 1400 K in 9 ps and then to 100 K, and relaxed it. r²SCAN at 500 eV (PAW, Γ point, dipole correction) then relaxed it for up to 12 steps, towards 0.12 eV/Å. Atoms tagged 0 stayed where the potentials put them, and those tagged 2 moved as one body. The undoped stacks' and crystalline oxides' values were calculated beforehand in the DFT code, with the same PAW files. A threshold shift is the vacuum step of a blank, which is the same stack with a layer of HfO₂, less this stack's. The blank's layer has as many cations as this one. What HSE06 adds to the blank is taken from a blank with eight. No cell was tested for whether bonds still join the silica to the hafnia.", "check_against_measurements": "At this dose the method failed its check. With La, Al and Y, mean shifts from the blank were 0.37 V off, where predicting no shift gives 0.29, though the three came out in the measured order. From the stack with no layer, which wasn't the check's zero, they were 0.20 V off. The measured values were interpolated or scaled from other doses, and the other elements and quantities are unchecked at this one. No measured shift was compared for U.", "limits": "There is no silicon channel, gate metal or fixed charge, and the layer was put at the interface by hand. The potentials have no explicit long-range electrostatics. PET-MAD's energies favour large dipoles more than r²SCAN's do, so it probably exaggerates differences between layers. The slab's free faces can set its gap. The melt's height is fixed by an assumed volume for each oxide, which the added thickness mostly repeats.", "note": "This is one small glass. Its step scatters from glass to glass by 0.6 to 1.2 V, depending on the layer, so only the mean of many is a prediction. A state's shares are as the DFT code divides it among the atoms, and another division would give other shares.", "zero_of_the_shifts": "The blank only adds HfO₂ to HfO₂, which should shift nothing, yet its vacuum step lies 0.41 ± 0.05 V from that of the stack with no layer, for an unknown cause. So the zero of these shifts is unsure by about that much, and those from the blank were mostly more negative than the measured ones. This layer's mean shift is negative from the blank and positive from the stack with no layer, so the calculation doesn't show which way it moves a threshold.", "threshold_shift_of_all_cells_V": {"mean": -0.301, "standard_error": 0.068, "cells": 117, "mean_from_the_stack_with_no_layer": 0.096}, "r2SCAN": {"vacuum_step_hafnia_less_silica_eV": -1.616, "slab_gap_eV": 1.571, "highest_filled_state_shares": {"Si": 0.01, "O": 0.83, "Hf": 0.0, "U": 0.15}, "lowest_empty_state_shares": {"Si": 0.0, "O": 0.1, "Hf": 0.01, "U": 0.89}, "threshold_shift_V": -0.297, "largest_force_left_eV_per_angstrom": 0.077, "dopants": {"U": {"effective_coordination_number": 4.2, "oxygen_bond_angstrom": 1.996, "share_of_its_oxygens_on_Si": 0.16, "share_of_its_oxygens_on_Hf": 0.43}}, "Si_O_Si_bridges": 43, "oxygens_on_one_Si": 10, "O_O_bonds": 0}, "structure_from_the_learned_potentials": {"cell_angstrom": [10.5, 10.5, 33.0], "elements": "Si O Si O O O O O O Si O O O O Si Si O Si O Si O O O O Si O Si Si O O Si O O Si Si Si O O O Si O Si O O O Si Si Si Si O O O O O O O O O O O Si Si O O Si O O Si O O O O O O O Hf Hf O O Hf O O O Hf O O Hf O Hf O O Hf O Hf O O Hf Hf O O Hf O O Hf O O O O Hf Hf Hf O O O O O Hf O Hf O O O O O O O O Hf Hf O O O Hf Hf Hf O O O O O O Hf Hf O O U O O U O O O U O O O U U O O U O O U O O U O O O O O O O O U O O O O O O U O O O U O O U O O", "tags": "000101000011010100011110011110011111011001010010000110010001110111100011112121111121212121212111112212112121222211122122222112111221221212221222111111111111111111111111111111111111111111111111", "positions_angstrom": [[9.522, 5.212, 6.659], [1.116, 10.161, 7.869], [8.882, 2.516, 6.652], [3.062, 8.945, 21.628], [2.77, 6.05, 5.826], [8.444, 2.699, 12.541], [8.828, 3.955, 5.875], [6.67, 3.954, 9.225], [2.35, 8.626, 5.944], [1.227, 9.735, 6.28], [6.442, 8.168, 17.801], [0.346, 3.502, 11.869], [7.623, 1.512, 6.385], [4.318, 8.279, 10.292], [9.323, 7.994, 6.598], [3.484, 4.434, 9.371], [2.025, 3.406, 5.564], [4.542, 7.228, 9.109], [2.175, 1.933, 7.615], [2.888, 0.564, 11.378], [8.474, 0.618, 10.863], [0.799, 1.925, 9.745], [2.584, 2.121, 11.693], [5.944, 7.46, 8.291], [6.15, 8.318, 6.911], [8.083, 6.882, 15.288], [4.042, 7.318, 13.588], [10.056, 7.982, 9.724], [2.764, 0.311, 9.768], [8.635, 5.38, 8.026], [1.447, 2.0, 6.157], [6.42, 9.616, 10.588], [6.347, 2.104, 11.128], [5.069, 9.215, 11.384], [9.262, 3.937, 11.952], [1.45, 2.906, 10.87], [1.71, 0.561, 5.436], [4.306, 3.1, 9.716], [4.381, 0.143, 11.703], [3.375, 7.465, 6.395], [9.518, 6.581, 5.816], [7.582, 1.436, 11.979], [7.717, 8.217, 6.491], [4.36, 5.739, 9.704], [3.365, 7.484, 8.02], [2.111, 4.739, 6.54], [0.48, 9.396, 12.116], [8.258, 4.146, 9.002], [6.875, 0.624, 7.551], [3.033, 4.495, 7.836], [9.944, 7.774, 8.105], [3.754, 0.274, 16.675], [8.618, 6.412, 20.481], [5.924, 9.937, 7.003], [8.842, 2.826, 8.25], [8.532, 8.405, 10.096], [4.935, 7.755, 5.939], [0.576, 4.932, 7.038], [10.242, 9.147, 5.91], [0.255, 6.664, 10.431], [7.891, 9.891, 9.977], [5.849, 2.642, 9.701], [5.98, 1.523, 8.543], [1.532, 3.41, 20.243], [1.841, 7.688, 15.91], [8.922, 4.302, 10.425], [7.093, 4.369, 15.472], [1.67, 0.915, 8.767], [10.326, 1.927, 6.28], [8.086, 10.448, 8.396], [2.136, 4.309, 10.315], [1.848, 10.23, 12.275], [6.415, 1.623, 16.659], [0.529, 1.584, 17.772], [1.548, 4.677, 27.559], [1.632, 10.498, 21.928], [8.554, 6.122, 26.029], [1.567, 1.362, 23.735], [6.653, 0.03, 18.997], [10.426, 7.793, 23.406], [0.172, 4.032, 22.775], [4.926, 6.29, 23.806], [6.797, 2.287, 25.553], [10.089, 2.227, 23.402], [1.542, 2.234, 27.496], [1.674, 6.03, 19.843], [3.297, 3.53, 27.135], [8.265, 3.334, 23.044], [6.798, 3.537, 27.139], [1.566, 6.542, 23.951], [5.052, 9.928, 27.556], [3.489, 2.271, 23.401], [10.295, 7.529, 25.538], [3.198, 7.766, 23.427], [10.247, 0.986, 21.839], [1.533, 9.098, 23.559], [10.456, 7.493, 20.019], [8.588, 10.292, 20.876], [6.802, 10.256, 25.742], [8.554, 9.934, 27.553], [6.836, 1.898, 23.319], [3.302, 5.001, 25.744], [8.495, 8.776, 23.506], [8.832, 5.043, 22.103], [10.298, 10.256, 25.732], [9.024, 1.109, 19.517], [3.296, 2.28, 25.548], [0.104, 6.401, 21.839], [5.052, 0.871, 26.033], [10.302, 8.783, 27.122], [1.549, 0.868, 26.021], [10.29, 2.283, 25.542], [2.984, 7.829, 14.738], [3.141, 6.401, 21.854], [1.663, 0.369, 19.808], [8.55, 2.241, 27.505], [5.052, 6.119, 26.032], [8.546, 0.98, 23.964], [3.303, 8.782, 27.126], [6.812, 7.535, 25.547], [3.305, 7.528, 25.543], [3.304, 10.252, 25.735], [5.046, 4.68, 27.564], [7.098, 5.718, 18.373], [5.394, 3.139, 22.437], [1.551, 7.486, 27.491], [5.063, 1.114, 23.992], [4.868, 5.13, 21.942], [5.181, 2.164, 20.42], [8.561, 7.491, 27.504], [6.801, 5.007, 25.75], [4.125, 9.088, 18.815], [8.549, 0.875, 26.027], [1.551, 6.114, 26.025], [1.622, 4.851, 21.598], [5.044, 2.237, 27.509], [8.735, 6.302, 23.796], [5.057, 7.487, 27.502], [8.551, 4.685, 27.56], [10.3, 5.001, 25.739], [0.692, 7.9, 12.71], [6.807, 8.784, 27.132], [10.297, 3.531, 27.131], [1.552, 9.928, 27.546], [5.217, 6.864, 20.558], [2.585, 0.193, 18.096], [4.961, 8.458, 12.808], [1.646, 5.07, 13.684], [2.865, 4.582, 18.185], [8.556, 10.202, 15.82], [5.166, 8.756, 23.43], [9.366, 3.848, 20.387], [1.128, 5.983, 12.24], [6.898, 1.007, 21.543], [4.141, 1.262, 19.07], [7.669, 8.086, 13.004], [3.37, 7.668, 19.949], [8.126, 9.343, 14.288], [0.338, 9.231, 10.467], [6.06, 9.512, 15.494], [10.095, 5.721, 16.562], [9.326, 5.313, 12.792], [6.566, 2.947, 19.291], [10.245, 2.702, 19.07], [3.139, 6.663, 12.379], [9.834, 6.86, 18.061], [7.203, 7.361, 19.4], [3.084, 4.124, 22.833], [10.108, 4.532, 15.255], [6.841, 5.644, 22.155], [6.59, 4.984, 12.499], [0.296, 7.444, 15.393], [7.184, 0.487, 13.196], [2.623, 2.904, 17.58], [9.799, 9.978, 13.029], [6.75, 3.693, 17.376], [8.689, 3.547, 17.547], [0.595, 4.414, 17.983], [3.304, 1.228, 21.763], [5.183, 6.432, 14.317], [7.139, 8.637, 21.278], [10.372, 8.965, 21.538], [7.218, 5.86, 13.932], [4.263, 4.051, 20.271], [8.898, 8.807, 19.446], [1.847, 9.0, 16.875], [6.82, 7.751, 23.238], [4.884, 4.093, 17.242], [1.615, 8.459, 19.395], [6.184, 10.254, 17.227], [3.85, 6.205, 18.418], [1.935, 6.205, 16.693]]}, "structure_after_r2SCAN": {"cell_angstrom": [10.5, 10.5, 33.0], "elements": "Si O Si O O O O O O Si O O O O Si Si O Si O Si O O O O Si O Si Si O O Si O O Si Si Si O O O Si O Si O O O Si Si Si Si O O O O O O O O O O O Si Si O O Si O O Si O O O O O O O Hf Hf O O Hf O O O Hf O O Hf O Hf O O Hf O Hf O O Hf Hf O O Hf O O Hf O O O O Hf Hf Hf O O O O O Hf O Hf O O O O O O O O Hf Hf O O O Hf Hf Hf O O O O O O Hf Hf O O U O O U O O O U O O O U U O O U O O U O O U O O O O O O O O U O O O O O O U O O O U O O U O O", "tags": "000101000011010100011110011110011111011001010010000110010001110111100011112121111121212121212111112212112121222211122122222112111221221212221222111111111111111111111111111111111111111111111111", "positions_angstrom": [[9.522, 5.212, 6.659], [1.116, 10.161, 7.869], [8.882, 2.516, 6.652], [3.736, 9.064, 21.433], [2.77, 6.05, 5.826], [8.494, 2.722, 12.541], [8.828, 3.955, 5.875], [6.67, 3.954, 9.225], [2.35, 8.626, 5.944], [1.227, 9.735, 6.28], [7.187, 8.296, 17.598], [0.371, 3.515, 11.847], [7.623, 1.512, 6.385], [4.333, 8.322, 10.257], [9.323, 7.994, 6.598], [3.504, 4.427, 9.358], [2.025, 3.406, 5.564], [4.542, 7.228, 9.109], [2.175, 1.933, 7.615], [2.935, 0.565, 11.366], [8.531, 0.646, 10.848], [0.792, 1.917, 9.745], [2.577, 2.108, 11.699], [5.944, 7.46, 8.291], [6.15, 8.318, 6.911], [8.281, 7.033, 15.135], [4.2, 7.36, 13.492], [10.098, 7.985, 9.712], [2.783, 0.331, 9.758], [8.635, 5.38, 8.026], [1.447, 2.0, 6.157], [6.463, 9.658, 10.523], [6.387, 2.119, 11.123], [5.126, 9.261, 11.314], [9.297, 3.96, 11.939], [1.462, 2.893, 10.858], [1.71, 0.561, 5.436], [4.317, 3.095, 9.721], [4.443, 0.184, 11.658], [3.375, 7.465, 6.395], [9.518, 6.581, 5.816], [7.635, 1.468, 11.954], [7.717, 8.217, 6.491], [4.355, 5.744, 9.716], [3.365, 7.484, 8.02], [2.111, 4.739, 6.54], [0.569, 9.365, 12.097], [8.258, 4.146, 9.002], [6.875, 0.624, 7.551], [3.033, 4.495, 7.836], [9.944, 7.774, 8.105], [3.974, 0.491, 16.449], [9.142, 6.531, 20.326], [5.924, 9.937, 7.003], [8.842, 2.826, 8.25], [8.592, 8.434, 10.124], [4.935, 7.755, 5.939], [0.576, 4.932, 7.038], [10.242, 9.147, 5.91], [0.294, 6.651, 10.377], [7.949, 9.913, 9.966], [5.862, 2.639, 9.699], [5.98, 1.523, 8.543], [2.033, 3.59, 20.127], [2.127, 7.768, 15.842], [8.932, 4.32, 10.424], [7.51, 4.455, 15.373], [1.67, 0.915, 8.767], [10.326, 1.927, 6.28], [8.086, 10.448, 8.396], [2.152, 4.297, 10.304], [1.949, 10.171, 12.264], [6.778, 1.763, 16.563], [0.962, 1.633, 17.558], [2.177, 4.782, 27.365], [2.246, 10.597, 21.758], [9.182, 6.227, 25.835], [2.202, 1.455, 23.532], [7.045, 0.154, 18.85], [11.053, 7.886, 23.227], [0.77, 4.146, 22.622], [5.535, 6.395, 23.606], [7.425, 2.391, 25.359], [10.699, 2.336, 23.236], [2.171, 2.338, 27.302], [2.27, 6.213, 19.686], [3.926, 3.634, 26.941], [8.88, 3.433, 22.915], [7.427, 3.641, 26.945], [2.2, 6.618, 23.724], [5.68, 10.032, 27.362], [4.109, 2.381, 23.213], [10.924, 7.634, 25.344], [3.86, 7.862, 23.235], [10.847, 1.064, 21.711], [2.179, 9.182, 23.378], [11.086, 7.626, 19.848], [9.198, 10.393, 20.819], [7.43, 10.361, 25.548], [9.183, 10.039, 27.359], [7.44, 2.001, 23.133], [3.93, 5.105, 25.55], [9.13, 8.882, 23.344], [9.425, 5.098, 21.92], [10.927, 10.36, 25.538], [9.556, 1.212, 19.434], [3.925, 2.384, 25.354], [0.664, 6.5, 21.637], [5.68, 0.975, 25.839], [10.93, 8.888, 26.928], [2.178, 0.972, 25.827], [10.919, 2.388, 25.348], [3.202, 7.937, 14.635], [3.796, 6.524, 21.638], [2.091, 0.609, 19.682], [9.178, 2.346, 27.311], [5.68, 6.223, 25.838], [9.153, 1.076, 23.769], [3.932, 8.886, 26.932], [7.44, 7.639, 25.353], [3.934, 7.632, 25.349], [3.932, 10.357, 25.541], [5.674, 4.784, 27.37], [7.671, 5.774, 18.097], [5.989, 3.218, 22.228], [2.18, 7.591, 27.297], [5.673, 1.217, 23.801], [5.475, 5.199, 21.715], [5.672, 2.159, 20.226], [9.19, 7.595, 27.31], [7.429, 5.112, 25.556], [4.626, 9.18, 18.425], [9.178, 0.979, 25.833], [2.179, 6.218, 25.831], [2.22, 5.001, 21.477], [5.673, 2.341, 27.315], [9.345, 6.42, 23.605], [5.685, 7.592, 27.308], [9.179, 4.789, 27.366], [10.929, 5.105, 25.545], [0.765, 7.855, 12.675], [7.435, 8.889, 26.938], [10.926, 3.635, 26.937], [2.181, 10.032, 27.352], [5.87, 6.969, 20.314], [2.896, 0.329, 17.918], [5.101, 8.491, 12.723], [1.862, 4.978, 13.483], [3.368, 4.692, 18.032], [8.64, 10.26, 15.788], [5.818, 8.841, 23.244], [9.835, 3.93, 20.247], [1.263, 5.971, 12.143], [7.49, 1.077, 21.384], [4.647, 1.248, 18.861], [7.745, 8.153, 12.914], [4.003, 7.789, 19.74], [8.204, 9.39, 14.244], [0.411, 9.217, 10.453], [6.191, 9.574, 15.441], [10.422, 5.743, 16.502], [9.439, 5.332, 12.786], [7.059, 3.038, 19.111], [10.756, 2.785, 18.917], [3.226, 6.73, 12.322], [10.242, 6.944, 18.019], [7.893, 7.448, 19.126], [3.705, 4.239, 22.666], [10.541, 4.582, 15.185], [7.438, 5.697, 22.013], [6.78, 5.04, 12.41], [0.58, 7.458, 15.366], [7.251, 0.503, 13.171], [3.095, 2.949, 17.61], [9.894, 9.967, 13.006], [7.212, 3.746, 17.23], [9.243, 3.655, 17.432], [1.094, 4.496, 17.861], [3.936, 1.339, 21.554], [5.337, 6.442, 14.192], [7.736, 8.755, 21.205], [11.004, 9.056, 21.396], [7.397, 5.974, 13.805], [4.798, 4.112, 20.087], [9.479, 8.964, 19.34], [2.15, 9.099, 16.766], [7.466, 7.816, 23.04], [5.263, 4.225, 17.131], [2.216, 8.666, 19.284], [6.366, 10.37, 17.158], [4.367, 6.379, 18.22], [2.31, 6.294, 16.597]]}, "run_times": ["melt and quench of 2 cells with the learned potential PET-MAD, 64 runs (192 atoms): 3,184 to 7,906 s each on 4 vCPUs (AMD EPYC, Intel Xeon).", "r²SCAN relaxation, 128 runs (192 atoms): 1,016 to 10,690 s each on 16 vCPUs (AMD EPYC, Intel Xeon).", "HSE06 single point, 4 runs (192 atoms): 844 to 1,442 s each on 16 vCPUs (AMD EPYC)."]}